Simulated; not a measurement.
{"formula": "YAg2InS4", "space_group": "Imma", "property": "electric field gradients and quadrupole couplings", "method": {"name": "r²SCAN", "program": "dft", "known_error": "In our tests on 74 crystals, 83 quadrupole couplings of various elements lay typically 10% from the measured ones, and within 25% four times in five, though small ones can be far off."}, "notes": ["The gradients are for atoms at rest. Vzz is the tensor's principal value of largest size. A coupling is the size of eQVzz/h, for the isotope's tabulated quadrupole moment Q (Stone, IAEA, INDC(NDS)-0833, 2021). A site's number counts its element's sites in the structure's order.", "Spin–orbit coupling is left out, which can move the gradients at and beside In. In our tests it moved some heavy elements' by next to nothing, and Bi's in Bi₂Se₃ by over half.", "The remaining notes are on the crystal's structure and ground state.", "r²SCAN puts Cu's and Ag's filled d levels too high, so such a compound's gap is typically 0.6 to 1.1 eV too narrow, and can close."], "values": {"sites": {"Ag1": {"Vzz_1e21_V_per_m2": -2.42, "asymmetry": 0.51}, "Ag2": {"Vzz_1e21_V_per_m2": -5.39, "asymmetry": 0.04}, "Y": {"Vzz_1e21_V_per_m2": -2.46, "asymmetry": 0.14}, "In": {"Vzz_1e21_V_per_m2": 6.9, "asymmetry": 0.23, "Vzz_axis": "along c (towards a neighbouring S)", "isotope": "115In", "quadrupole_coupling_size_MHz": 129, "highest_NQR_line_MHz": 21.4}, "S1": {"Vzz_1e21_V_per_m2": -6.26, "asymmetry": 0.36, "isotope": "33S", "quadrupole_coupling_size_MHz": 10.5, "highest_NQR_line_MHz": 5.37}, "S2": {"Vzz_1e21_V_per_m2": 6.11, "asymmetry": 0.26, "isotope": "33S", "quadrupole_coupling_size_MHz": 10.3, "highest_NQR_line_MHz": 5.18}}}, "structure": {"cell": {"a": 7.635, "b": 8.016, "c": 10.884}, "sites": [["Ag", "4a", 0, 0, 0], ["Ag", "4c", 0.25, 0.25, 0.25], ["Y", "4b", 0, 0, 0.5], ["In", "4d", 0.25, 0.25, 0.75], ["S", "8h", 0, 0.0234, 0.7519], ["S", "8i", 0.2444, 0.25, 0.4969]], "relaxed_in": "r²SCAN", "starting_structure": "a calculated one from the Alexandria database"}, "ground_state": {"method": "r²SCAN", "program": "dft", "energy_above_hull_meV_per_atom": 61, "magnetic_order": "none"}, "notes_on_the_results": {"notes": ["By Löwdin's projections, In's p orbital along the axis of Vzz holds 0.51 electrons, and the two across it 0.53 each on average. These counts move charge from anions to cations, so they compare only between sites with like neighbours, and to about 0.03 electron. In our tests an imbalance of under 0.2 electron followed the gradient poorly."]}, "run_times": {"this_property": ["r²SCAN single point with electric field gradients (16 atoms, 5×5×5 k-mesh): 19 s on 4 vCPUs (AMD EPYC).", "r²SCAN single point (16 atoms, 5×5×5 k-mesh): 29 s on 4 vCPUs (AMD EPYC).", "Together these used 3.2 vCPU-minutes."]}}